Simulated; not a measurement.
{"formula": "In2GaAs3", "space_group": "I-4m2", "property": "Raman spectrum", "method": {"name": "harmonic modes at Γ, from force constants by displacements in r²SCAN+rVV10, and Born charges and Raman tensors by perturbation theory in r²SCAN, with Placzek's formula for a powder's areas at 532 nm and 300 K, off resonance", "program": "The DFT code, with our own scripts for the modes, their symmetries and their areas", "known_error": "In our tests on 40 insulators, half of 110 measured Raman lines were met within 1.4%, and nine in ten within 7%."}, "notes": ["Strongest means of largest area. Widths aren't calculated, and a narrow line may stand taller.", "Only a few kinds of bond are examined in naming a mode's motion, so it may also stretch others."], "caution": "Some of these results are doubtful; see the notes after them.", "values": {"lines_allowed_by_symmetry": 10, "strongest_line_cm-1": null, "strongest_line_percent_of_area": null, "strongest_line_efficiency_1e-9_per_cm_per_sr": null, "total_efficiency_1e-9_per_cm_per_sr": null, "lines": [{"frequency_cm-1": 51, "symmetry": "E", "area_percent_of_strongest": null, "kinetic_energy_and_motion": "In 66%, As 32%"}, {"frequency_cm-1": 66, "symmetry": "E", "area_percent_of_strongest": null, "kinetic_energy_and_motion": "As 39%, Ga 38%, In 23%"}, {"frequency_cm-1": 138, "symmetry": "A1", "area_percent_of_strongest": null, "kinetic_energy_and_motion": "In 68%, As 32%"}, {"frequency_cm-1": 151, "symmetry": "B2", "area_percent_of_strongest": null, "kinetic_energy_and_motion": "As 48%, Ga 32%, In 20%"}, {"frequency_cm-1": 218, "symmetry": "E", "area_percent_of_strongest": null, "kinetic_energy_and_motion": "As 67%, In 33%; stretches In–As"}, {"frequency_cm-1": 221, "symmetry": "E", "area_percent_of_strongest": null, "kinetic_energy_and_motion": "As 67%, In 32%; stretches In–As"}, {"frequency_cm-1": 226, "symmetry": "B2", "area_percent_of_strongest": null, "kinetic_energy_and_motion": "As 64%, In 36%; stretches In–As"}, {"frequency_cm-1": 228, "symmetry": "A1", "area_percent_of_strongest": null, "kinetic_energy_and_motion": "As 68%, In 32%; stretches In–As"}, {"frequency_cm-1": 235, "symmetry": "E", "area_percent_of_strongest": null, "kinetic_energy_and_motion": "As 52%, Ga 47%; stretches Ga–As"}, {"frequency_cm-1": 248, "symmetry": "B2", "area_percent_of_strongest": null, "kinetic_energy_and_motion": "Ga 55%, As 45%; stretches Ga–As"}], "optical_modes_by_where_symmetry_allows_them": {"Raman": "2A1", "Raman and infrared": "3B2 + 5E"}, "mean_electronic_permittivity": null}, "structure": {"cell": {"a": 4.19, "c": 17.892}, "sites": [["In", "4e", 0, 0, 0.3373], ["Ga", "2a", 0, 0, 0], ["As", "2c", 0, 0.5, 0.25], ["As", "4f", 0, 0.5, 0.5748]], "relaxed_in": "r²SCAN+rVV10", "starting_structure": "a calculated one from the Materials Project"}, "ground_state": {"method": "r²SCAN+rVV10", "program": "dft", "energy_above_hull_meV_per_atom": 21, "magnetic_order": "none"}, "notes_on_the_results": {"notes": ["In r²SCAN+rVV10 the crystal has almost no gap, so any laser would be in resonance.", "In r²SCAN+rVV10 the least direct gap is only 0.25 eV, under our limit of 0.3 eV, below which the response to a field may not be converged.", "In r²SCAN+rVV10 the least direct gap is only 0.25 eV, under our limit of 0.7 eV, below which a response of third order depends strongly on the gap, and may not be converged. So the lines' areas, the permittivity and any longitudinal frequency are unsettled, and nothing that rests on them counts as a value.", "By the unsettled areas, the line of largest area, at 221 cm⁻¹ and of symmetry E, has an efficiency of 12476 × 10⁻⁹ per cm and steradian, and 27% of the area of all the transverse lines. Together, they have 45737 × 10⁻⁹ per cm and steradian.", "The line at 235 cm⁻¹ is 90% as strong as the strongest, so a small error could make them change places.", "For the three strongest lines by the unsettled areas, the sites with at least 15% of the kinetic energy are: As2 (61%) and In (32%) in the E line at 221 cm⁻¹; As2 (52%) and Ga (47%) in the E line at 235 cm⁻¹; As1 (58%) and In (36%) in the B2 line at 226 cm⁻¹. An element's sites are numbered in the structure's order.", "With a least direct gap of only 0.25 eV in r²SCAN+rVV10, the Raman strengths are rough, and in our test a gap of 1.2 eV gave ZnO the wrong strongest line. They grow fast as a gap narrows, so any error in the gap shows in them, and a laser of 2.33 eV that is near the real gap, or above it, gives other strengths, by resonance.", "Polar modes are given at their transverse frequencies, with only the Raman area that is scattered within about 15 cm⁻¹ of those. Their longitudinal and oblique waves scatter at other frequencies, up to 258 cm⁻¹, and are left out of the lines, the total and the shares.", "A separate calculation of its harmonic spectrum, by frozen waves, found no imaginary mode at its own wavevectors.", "The remaining notes are on the crystal's structure and ground state.", "In r²SCAN+rVV10, a gap as narrow as this crystal's is often half the real one, or less."]}, "run_times": {"this_property": ["r²SCAN+rVV10 finite-difference Γ-point phonons with their ground state, 2 runs (6 atoms): 44 s (243 k-points) and 2.4 min (1,125 k-points) on 16 vCPUs (AMD EPYC).", "r²SCAN DFPT permittivity and Born charges with their ground state (6 atoms, 243 k-points, 1,125-point k-mesh for the density and further k-points of its own for the field's response): 41 s on 16 vCPUs (AMD EPYC).", "r²SCAN DFPT Raman tensors and χ⁽²⁾ with their ground state (6 atoms, 64 k-points, 512-point k-mesh for the density and further k-points of its own for the field's response): 8.5 min on 16 vCPUs (AMD EPYC).", "Together these used 3.3 vCPU-hours."]}}